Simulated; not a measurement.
{"formula": "FeIr2Cu", "space_group": "C2/m", "property": "electric field gradients and quadrupole couplings", "method": {"name": "r²SCAN", "program": "dft", "known_error": "These runs use the DFT code's usual PAW data, as the ground state did."}, "notes": ["The gradients are for atoms at rest. Vzz is the tensor's principal value of largest size. A coupling is the size of eQVzz/h, for the isotope's tabulated quadrupole moment Q (Stone, IAEA, INDC(NDS)-0833, 2021).", "Spin–orbit coupling is left out, which can move the gradients at and beside Ir. In our tests it moved some heavy elements' by next to nothing, and Bi's in Bi₂Se₃ by over half.", "The gradients are those of the magnetic state, whose order, uneven filling of the orbitals or slight distortion can give a site a gradient or an asymmetry that the structure's symmetry forbids. Where it makes a site's atoms differ, the largest is given. An NQR line leaves out the hyperfine field of that order, which would split it.", "The remaining notes are on the crystal's structure and ground state.", "r²SCAN puts the magnetic metals Cr, Fe and Co too low in energy beside many of their compounds, so one that has been made can seem unstable, most of all where that element is among its competing phases.", "r²SCAN can give a metal moments that are too large, or that the real one lacks, and can choose the wrong order."], "caution": "Some of these results are doubtful; see the notes after them.", "values": {"sites": {"Fe": {"Vzz_1e21_V_per_m2": -5.71, "asymmetry": 0.89}, "Ir": {"Vzz_1e21_V_per_m2": 4.67, "asymmetry": 0.52, "Vzz_axis": "at 32° to its shortest bond (to Fe)", "isotope": "191Ir", "quadrupole_coupling_size_MHz": 92.1, "highest_NQR_line_MHz": 48.0}, "Cu": {"Vzz_1e21_V_per_m2": -3.35, "asymmetry": 0.15, "isotope": "63Cu", "quadrupole_coupling_size_MHz": 17.8, "highest_NQR_line_MHz": 8.93}}}, "structure": {"cell": {"a": 8.552, "b": 2.703, "c": 4.676, "beta": 100.63}, "sites": [["Fe", "2a", 0, 0, 0], ["Ir", "4i", 0.2532, 0, 0.7494], ["Cu", "2d", 0, 0.5, 0.5]], "relaxed_in": "r²SCAN", "starting_structure": "a calculated one from the Alexandria database"}, "ground_state": {"method": "r²SCAN", "program": "dft", "energy_above_hull_meV_per_atom": 73, "magnetic_order": "antiferromagnetic"}, "notes_on_the_results": {"notes": ["At Ir, a coarser mesh of k-points changes the gradient by 7%.", "By Löwdin's projections in the DFT code, Ir's d orbitals hold 8.04 electrons, and dxy + dx²−y² − (dxz + dyz)/2 − dz² is −0.27, with z along the axis of Vzz. These counts move charge from anions to cations, so they compare only between sites with like neighbours, and to about 0.03 electron. A positive imbalance makes Vzz more positive, but uneven p orbitals, which aren't counted, often outweigh it.", "The gradient at Ir is less sure than the known error says.", "At Fe and Cu, a coarser mesh of k-points may change the gradient by up to a quarter, or by 0.04 × 10²¹ V/m² where it is small.", "Where the asymmetry is near 1, Vzz's sign and axis say little."]}, "run_times": {"this_property": ["r²SCAN single point with electric field gradients (8 atoms, 4,116 k-points, spin-polarised): 2.5 min on 16 vCPUs (Intel Xeon).", "r²SCAN single point with electric field gradients on a coarser k-mesh as a check (8 atoms, 1,920 k-points, spin-polarised): 1.9 min on 16 vCPUs (Intel Xeon).", "r²SCAN single point (8 atoms, 2,160 k-points, spin-polarised): 65 s on 16 vCPUs (AMD EPYC).", "Together these used 87 vCPU-minutes."]}}